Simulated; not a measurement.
{"formula": "FrVMo2O8", "space_group": "P-3m1", "property": "a calculation that gave no result", "of": {"calculation": "magnetocrystalline anisotropy", "settings": {"functional": "r2SCAN", "self-consistent": false}}, "method": {"name": "magnetocrystalline anisotropy, for the crystal as relaxed in r²SCAN+U (U = 1 eV on V and 2.7 eV on Mo)", "program": "dft"}, "notes": ["The remaining notes are on the crystal's structure and ground state.", "Nearly all the compounds of Fr from which the hull is built are copies of like elements' compounds, so a missing competing phase is likelier than usual.", "In our tests on oxides, the gap in r²SCAN with a U missed measured ones by 0.5 eV on average, and was about as often too wide as too narrow.", "r²SCAN+U can choose the wrong magnetic order, or give one to a crystal that really has none."], "structure": {"cell": {"a": 5.724, "c": 8.297}, "sites": [["Fr", "1a", 0, 0, 0], ["V", "1b", 0, 0, 0.5], ["Mo", "2d", "1/3", "2/3", 0.2937], ["O", "2d", "1/3", "2/3", 0.0858], ["O", "6i", 0.1627, 0.8373, 0.3602]], "relaxed_in": "r²SCAN+U (U = 1 eV on V and 2.7 eV on Mo)", "starting_structure": "a guess, made by putting other elements into another crystal's structure, with its cell estimated from like compounds, by learned potentials and a fit to DFT's volumes"}, "ground_state": {"method": "r²SCAN+U", "program": "dft", "energy_above_hull_meV_per_atom": 0, "magnetic_order": "antiferromagnetic"}, "notes_on_the_results": {"notes": ["The anisotropy is not settled, since second variation comes out unstable, and self-consistent runs alone aren't made for an order of so low a symmetry. The finest k-mesh has 45 points, with a smearing of 0.05 eV. An unstable response may be the method's fault, or the calculated collinear order may be no minimum."]}, "run_times": {"this_calculation": ["r²SCAN single point with force-theorem magnetic anisotropy, stopped by an error, 3 runs (24 atoms, 30 k-points, spin-polarised): 3.6 to 6.4 min each on 16 vCPUs (Intel Xeon), summing to 14 min.", "r²SCAN single point, 2 runs (24 atoms, spin-polarised): 3.2 min (30 k-points) and 5.5 min (45 k-points) on 16 vCPUs (Intel Xeon).", "pymatgen, Ewald sums of magnetic dipoles: 1 s on 4 vCPUs (Intel Xeon).", "Together these used 6.1 vCPU-hours."]}}